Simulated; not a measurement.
{"formula": "Sc4Cu3Ga", "space_group": "R-3m", "property": "plasma frequency and Fermi velocity", "method": {"name": "r²SCAN", "program": "The DFT code and BoltzTraP2 26.3.1", "known_error": "In our tests on 28 metals, its plasma frequencies missed the measured ones by 13% in the median and were mostly too high, most of all in the magnets Fe and FeSn, at 1.7 and 2.6 times the measured."}, "notes": ["BoltzTraP2 interpolated the bands from 1030 irreducible k-points. The sums over the Fermi surface are at 300 K, without spin–orbit coupling. The plasma frequency is Drude's, unscreened. All electrons are taken to have one mean free path λ, which isn't calculated. Correlations that make electrons heavier are left out."], "structure": {"cell": {"a": 4.616, "c": 22.637}, "sites": [["Sc", "6c", 0, 0, 0.1223], ["Sc", "6c", 0, 0, 0.3726], ["Cu", "3a", 0, 0, 0], ["Cu", "6c", 0, 0, 0.2486], ["Ga", "3b", 0, 0, 0.5]], "relaxed_in": "r²SCAN", "starting_structure": "a calculated one from the Alexandria database"}, "values": {"plasma_frequency_eV": 4.64, "rms_fermi_velocity_1e5_m_per_s": 4.6, "resistivity_times_mean_free_path_1e-16_ohm_m2": 10.9, "lowest_plasma_frequency_eV": 4.56, "highest_plasma_frequency_eV": 4.68, "resistivity_times_mean_free_path_along_best_axis_1e-16_ohm_m2": 10.6, "resistivity_times_mean_free_path_along_worst_axis_1e-16_ohm_m2": 11.4}, "ground_state": {"method": "r²SCAN", "program": "dft", "energy_above_hull_meV_per_atom": 6, "magnetic_order": "none"}, "notes_on_the_results": {"notes": ["The plasma frequency is 4.68 eV in the ab plane and 4.56 along c, with a root mean square of 4.64. On their own k-mesh, these sums have 0.68 states per eV and atom at the Fermi level.", "The resistivity times λ is 10.6 × 10⁻¹⁶ Ω m² in the ab plane and 11.4 along c, with a harmonic mean of 10.9."]}, "run_times": {"this_property": ["r²SCAN single point with band energies, 2 runs (8 atoms, 392 k-points): 15 s (bands at 58 k-points) and 19 s (bands at 144 k-points) on 4 vCPUs (AMD EPYC).", "r²SCAN single point with band energies, 5 runs (8 atoms, 392 k-points): from 12 s (bands at 320 k-points) to 21 s (bands at 1,030 k-points) on 16 vCPUs (AMD EPYC), summing to 74 s.", "BoltzTraP2, band interpolation and Boltzmann transport, 4 runs (8 atoms, 6 bands): from 4 s (58 irreducible k-points) to 11 s (1,030 irreducible k-points) on 4 vCPUs (AMD EPYC), summing to 25 s.", "Together these used 24 vCPU-minutes."]}}